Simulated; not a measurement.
{"formula": "BiHfIrO6", "space_group": "P-31c", "property": "Mössbauer parameters", "of": {"nucleus": "193Ir"}, "method": {"name": "r²SCAN", "program": "dft", "known_error": "These runs use the DFT code's usual PAW data, as the ground state did."}, "notes": ["The hyperfine field rests on the calculated magnetic order, leaves out its orbital and dipolar parts, which can be as large, and isn't given as a value. It has hardly been tested at this nucleus, and may be several times off.", "Spin–orbit coupling is left out, which can move the gradients at and beside Bi, Hf and Ir. In our tests it moved some heavy elements' by next to nothing, and Bi's in Bi₂Se₃ by over half.", "The gradients are those of the magnetic state, whose order, uneven filling of the orbitals or slight distortion can give a site a gradient or an asymmetry that the structure's symmetry forbids.", "The gradient at Ir depends on how its open d shell is filled, which spin–orbit coupling, left out here, can change. In our tests on four salts of Fe with nearly degenerate d orbitals, the splittings were mostly 1.6 to 3 times too large.", "The remaining notes are on the crystal's structure and ground state.", "Without a U, r²SCAN can turn an insulating oxide or halide with moments into a metal.", "The magnetic orders were compared without spin–orbit coupling, which is strong on Ir, and can change which is lowest.", "r²SCAN can give a metal moments that are too large, or that the real one lacks, and can choose the wrong order."], "caution": "The crystal's structure or ground state is in some doubt; see the notes after the results.", "structure": {"cell": {"a": 5.308, "c": 9.919}, "sites": [["Bi", "2b", 0, 0, 0], ["Hf", "2c", "1/3", "2/3", 0.25], ["Ir", "2d", "2/3", "1/3", 0.25], ["O", "12i", 0.0154, 0.3686, 0.639]], "relaxed_in": "r²SCAN", "starting_structure": "a calculated one from the Alexandria database"}, "values": {"sites": {"Ir": {"isomer_shift_mm_per_s": -0.37, "quadrupole_splitting_mm_per_s": 1.3, "Vzz_1e21_V_per_m2": 8.4, "asymmetry": 0, "Vzz_axis": "along c", "contact_hyperfine_field_T": null}}}, "ground_state": {"method": "r²SCAN", "program": "dft", "energy_above_hull_meV_per_atom": 107, "magnetic_order": "ferromagnetic"}, "notes_on_the_results": {"notes": ["The parameters are for atoms at rest. Velocities are for the γ ray of 73 keV. The splitting has the sign of eQVzz, for the ground level's tabulated quadrupole moment Q of +751 mb (Stone, IAEA, INDC(NDS)-0833, 2021).", "At Ir the calculation gives a contact hyperfine field of −52.3 T, counted as positive along the crystal's net spin moment.", "By Löwdin's projections in the DFT code, Ir's d orbitals hold 6.79 electrons, and dxy + dx²−y² − (dxz + dyz)/2 − dz² is +0.09, with z along the axis of Vzz. These counts move charge from anions to cations, so they compare only between sites with like neighbours, and to about 0.03 electron. A positive imbalance makes Vzz more positive, but uneven p orbitals, which aren't counted, often outweigh it.", "The isomer shift is against Ir metal, from the density at the nucleus by a straight line that is fitted to the measured shifts of 7 sites. So few sites make the known error itself unsure, and five of them are complex ions, which we calculated in salts of our own choice.", "The remaining notes are on the crystal's structure and ground state.", "The Ir ions lie on a symmetry axis and, by a rough count from the net moment, may have their d level partly filled. Uniform strains that split it led to no clearly lower state, but no run started from a Jahn–Teller distortion that alternates from ion to ion. So r²SCAN could have missed a gap that needs such a distortion, or an order of the orbitals or charges.", "Spin–orbit coupling takes the ground state's density of states at the Fermi level from 0.27 to 0.21 per eV per atom."]}, "run_times": {"this_property": ["r²SCAN single point with electric field gradients (18 atoms, 1,008 k-points, spin-polarised): 45 s on 16 vCPUs (Intel Xeon).", "r²SCAN single point with electric field gradients on a coarser k-mesh as a check (18 atoms, 500 k-points, spin-polarised): 76 s on 4 vCPUs (Intel Xeon).", "r²SCAN single point (18 atoms, 600 k-points, spin-polarised): 60 s on 16 vCPUs (AMD EPYC).", "Together these used 33 vCPU-minutes."]}}